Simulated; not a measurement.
{"formula": "TlCuSn2S4", "space_group": "Cmcm", "property": "plasma frequency and Fermi velocity", "method": {"name": "r²SCAN", "program": "The DFT code and BoltzTraP2 26.3.1", "known_error": "In our tests on 28 metals, its plasma frequencies missed the measured ones by 13% in the median and were mostly too high, most of all in the magnets Fe and FeSn, at 1.7 and 2.6 times the measured."}, "notes": ["BoltzTraP2 interpolated the bands from 1877 irreducible k-points. The sums over the Fermi surface are at 300 K, without spin–orbit coupling. The plasma frequency is Drude's, unscreened. All electrons are taken to have one mean free path λ, which isn't calculated. Correlations that make electrons heavier are left out.", "The remaining notes are on the crystal's structure and ground state.", "r²SCAN puts Cu's and Ag's filled d levels too high, so such a compound's gap is typically 0.6 to 1.1 eV too narrow, and can close."], "caution": "Some of these results are doubtful; see the notes after them.", "structure": {"cell": {"a": 3.966, "b": 13.073, "c": 14.103}, "sites": [["Tl", "4c", 0, 0.0995, 0.25], ["Cu", "4c", 0, 0.8243, 0.25], ["Sn", "8f", 0, 0.3679, 0.0574], ["S", "4a", 0, 0, 0], ["S", "4c", 0, 0.4112, 0.25], ["S", "8f", 0, 0.2611, 0.6055]], "relaxed_in": "r²SCAN", "starting_structure": "a calculated one from the Alexandria database"}, "values": {"plasma_frequency_eV": 1.2, "rms_fermi_velocity_1e5_m_per_s": 4.41, "resistivity_times_mean_free_path_1e-16_ohm_m2": 158, "lowest_plasma_frequency_eV": 0.54, "highest_plasma_frequency_eV": 1.45, "resistivity_times_mean_free_path_along_best_axis_1e-16_ohm_m2": 114, "resistivity_times_mean_free_path_along_worst_axis_1e-16_ohm_m2": 643}, "ground_state": {"method": "r²SCAN", "program": "dft", "energy_above_hull_meV_per_atom": 59, "magnetic_order": "none"}, "notes_on_the_results": {"notes": ["The plasma frequency is 1.45 eV along a, 1.38 along c and 0.54 along b, with a root mean square of 1.20. On their own k-mesh, these sums have 0.064 states per eV and atom at the Fermi level.", "The resistivity times λ is 114 × 10⁻¹⁶ Ω m² along c, 116 along a and 643 along b, with a harmonic mean of 158.", "In this method it has few carriers, whose number rests on a slight overlap of the bands, so these figures are only rough."]}, "run_times": {"this_property": ["r²SCAN single point with band energies, 10 runs (16 atoms, 180 k-points): from 16 s (bands at 320 k-points) to 69 s (bands at 939 k-points) on 16 vCPUs, summing to 5.6 min.", "BoltzTraP2, band interpolation and Boltzmann transport, 5 runs (16 atoms, 7 bands): from 2 s (50 irreducible k-points) to 17 s (1,877 irreducible k-points) on 4 vCPUs (Intel Xeon), summing to 29 s.", "Together these used 91 vCPU-minutes."]}}